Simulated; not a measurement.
{"series": "Ions by the loss of NH2 from MBr2(NH2), in the gas", "what_changes": "the central atom, M", "about": "These values are gathered from the members' own records, and the series may have further members that aren't given here. A pair of members is compared in the methods that have both. The methods disagree on it if two put it in opposite orders, each by more than any stated margin, and it's otherwise too close to tell if one is within that margin. Signs are counted likewise. A percentage is null where the mean size is within the margin. Agreement between methods doesn't show that they're right.", "quantities": [{"quantity": "the threshold at 0 K of dissociative attachment, with the electron on what is lost, in eV", "methods_and_checks": ["A threshold is the least energy that an electron has to bring for the parts at rest, with no barrier or resonance calculated, and a negative one means that the step gives out energy. Single points in PySCF, in a triple-zeta basis with diffuse functions (quadruple zeta for CCSD(T)), on ωB97X-D3(BJ) structures, with a shared spin–orbit shift and, unless the value is vertical, zero-point energy. A member may never have been made. Each ion has the lowest form that any start reached. Other isomers weren't searched for, and may lie lower. Thresholds of attachment aren't checked against measurements."], "members": [{"member": "e⁻ + ScBr2(NH2) → ScBr2 + NH2⁻", "ωB97M-V": 3.59, "PBE0-D3(BJ)": 3.76, "r²SCAN-D4": 3.75, "B2GP-PLYP-D3(BJ)": 3.82, "CCSD(T)": 3.91}, {"member": "e⁻ + YBr2(NH2) → YBr2 + NH2⁻", "ωB97M-V": 3.73, "PBE0-D3(BJ)": 3.7, "r²SCAN-D4": 3.69, "B2GP-PLYP-D3(BJ)": 3.6, "CCSD(T)": 3.65}, {"member": "e⁻ + LaBr2(NH2) → LaBr2 + NH2⁻", "ωB97M-V": 3.68, "PBE0-D3(BJ)": 3.59, "r²SCAN-D4": 3.52, "B2GP-PLYP-D3(BJ)": 3.48, "CCSD(T)": 3.55}, {"member": "e⁻ + SbBr2(NH2) → SbBr2 + NH2⁻", "ωB97M-V": 2.1, "PBE0-D3(BJ)": 2.16, "r²SCAN-D4": 2.09, "B2GP-PLYP-D3(BJ)": 2.11, "CCSD(T)": 2.09}], "agreement": {"margin": 0.05, "all methods": {"on_each_member's_sign": {"agree": 4, "disagree": 0}, "on_each_pair's_order": {"agree": 3, "disagree": 2, "too_close_to_tell": 1}}, "PBE0-D3(BJ) against ωB97M-V": {"on_each_member's_sign": {"agree": 4, "disagree": 0}, "on_each_pair's_order": {"agree": 3, "disagree": 2, "too_close_to_tell": 1}, "mean_difference": 0.0275, "mean_absolute_difference_as_percent_of_the_mean_size": 2.7, "mean_absolute_difference_in_changes_between_members_as_percent_of_their_mean_size": 17.5}, "r²SCAN-D4 against ωB97M-V": {"on_each_member's_sign": {"agree": 4, "disagree": 0}, "on_each_pair's_order": {"agree": 3, "disagree": 2, "too_close_to_tell": 1}, "mean_difference": -0.0125, "mean_absolute_difference_as_percent_of_the_mean_size": 2.8, "mean_absolute_difference_in_changes_between_members_as_percent_of_their_mean_size": 19.9}, "B2GP-PLYP-D3(BJ) against ωB97M-V": {"on_each_member's_sign": {"agree": 4, "disagree": 0}, "on_each_pair's_order": {"agree": 3, "disagree": 2, "too_close_to_tell": 1}, "mean_difference": -0.0225, "mean_absolute_difference_as_percent_of_the_mean_size": 4.4, "mean_absolute_difference_in_changes_between_members_as_percent_of_their_mean_size": 28.7}, "CCSD(T) against ωB97M-V": {"on_each_member's_sign": {"agree": 4, "disagree": 0}, "on_each_pair's_order": {"agree": 3, "disagree": 2, "too_close_to_tell": 1}, "mean_difference": 0.025, "mean_absolute_difference_as_percent_of_the_mean_size": 4.1, "mean_absolute_difference_in_changes_between_members_as_percent_of_their_mean_size": 28.5}}}, {"quantity": "the threshold at 0 K of dissociative ionisation, in eV", "methods_and_checks": ["A threshold is the least energy that an electron has to bring for the parts at rest, with no barrier or resonance calculated, and a negative one means that the step gives out energy. Single points in PySCF, in a triple-zeta basis with diffuse functions (quadruple zeta for CCSD(T)), on ωB97X-D3(BJ) structures, with a shared spin–orbit shift and, unless the value is vertical, zero-point energy. A member may never have been made. Each ion has the lowest form that any start reached. Other isomers weren't searched for, and may lie lower. The check that follows covers only the members that are marked as within it. On 16 measured thresholds of dissociative ionisation (of halomethanes, three hydrides and three carbonyls), ωB97M-V is off by a mean of 0.25 eV (2.1%), which passes the limit of 3% that was set beforehand, as do its trends."], "members": [{"member": "e⁻ + YBr2(NH2) → YBr2⁺ + NH2 + 2 e⁻", "ωB97M-V": 10.94, "PBE0-D3(BJ)": 10.76, "r²SCAN-D4": 10.69, "B2GP-PLYP-D3(BJ)": 10.82, "CCSD(T)": 10.99}, {"member": "e⁻ + LaBr2(NH2) → LaBr2⁺ + NH2 + 2 e⁻", "ωB97M-V": 10.24, "PBE0-D3(BJ)": 10.07, "r²SCAN-D4": 9.99, "B2GP-PLYP-D3(BJ)": 10.07, "CCSD(T)": 10.23}, {"member": "e⁻ + SbBr2(NH2) → SbBr2⁺ + NH2 + 2 e⁻", "ωB97M-V": 10.92, "PBE0-D3(BJ)": 10.8, "r²SCAN-D4": 10.72, "B2GP-PLYP-D3(BJ)": 10.81, "CCSD(T)": 10.89}], "agreement": {"margin": 0.05, "all methods": {"on_each_member's_sign": {"agree": 3, "disagree": 0}, "on_each_pair's_order": {"agree": 2, "disagree": 0, "too_close_to_tell": 1}}, "PBE0-D3(BJ) against ωB97M-V": {"on_each_member's_sign": {"agree": 3, "disagree": 0}, "on_each_pair's_order": {"agree": 2, "disagree": 0, "too_close_to_tell": 1}, "mean_difference": -0.157, "mean_absolute_difference_as_percent_of_the_mean_size": 1.5, "mean_absolute_difference_in_changes_between_members_as_percent_of_their_mean_size": 8.6}, "r²SCAN-D4 against ωB97M-V": {"on_each_member's_sign": {"agree": 3, "disagree": 0}, "on_each_pair's_order": {"agree": 2, "disagree": 0, "too_close_to_tell": 1}, "mean_difference": -0.233, "mean_absolute_difference_as_percent_of_the_mean_size": 2.2, "mean_absolute_difference_in_changes_between_members_as_percent_of_their_mean_size": 7.1}, "B2GP-PLYP-D3(BJ) against ωB97M-V": {"on_each_member's_sign": {"agree": 3, "disagree": 0}, "on_each_pair's_order": {"agree": 2, "disagree": 0, "too_close_to_tell": 1}, "mean_difference": -0.133, "mean_absolute_difference_as_percent_of_the_mean_size": 1.2, "mean_absolute_difference_in_changes_between_members_as_percent_of_their_mean_size": 8.6}, "CCSD(T) against ωB97M-V": {"on_each_member's_sign": {"agree": 3, "disagree": 0}, "on_each_pair's_order": {"agree": 2, "disagree": 0, "too_close_to_tell": 1}, "mean_difference": 0.00333, "mean_absolute_difference_as_percent_of_the_mean_size": 0.3, "mean_absolute_difference_in_changes_between_members_as_percent_of_their_mean_size": 11.4}}}, {"quantity": "the threshold at 0 K of dissociative attachment, with the electron on what remains, in eV", "methods_and_checks": ["A threshold is the least energy that an electron has to bring for the parts at rest, with no barrier or resonance calculated, and a negative one means that the step gives out energy. Single points in PySCF, in a triple-zeta basis with diffuse functions (quadruple zeta for CCSD(T)), on ωB97X-D3(BJ) structures, with a shared spin–orbit shift and, unless the value is vertical, zero-point energy. A member may never have been made. Each ion has the lowest form that any start reached. Other isomers weren't searched for, and may lie lower. Thresholds of attachment aren't checked against measurements."], "members": [{"member": "e⁻ + YBr2(NH2) → YBr2⁻ + NH2", "ωB97M-V": 2.7, "PBE0-D3(BJ)": 2.77, "r²SCAN-D4": 2.93, "B2GP-PLYP-D3(BJ)": 2.63, "CCSD(T)": 2.62}, {"member": "e⁻ + LaBr2(NH2) → LaBr2⁻ + NH2", "ωB97M-V": 2.94, "PBE0-D3(BJ)": 2.92, "r²SCAN-D4": 2.74, "B2GP-PLYP-D3(BJ)": 2.75, "CCSD(T)": 2.7}, {"member": "e⁻ + SbBr2(NH2) → SbBr2⁻ + NH2", "note": "The methods disagree on the spin of SbBr2⁻: the singlet is lower in ωB97M-V, by up to 0.03 eV. The relaxed SbBr2⁻ is taken as the triplet in every method.", "ωB97M-V": 0.82, "PBE0-D3(BJ)": 0.73, "r²SCAN-D4": 0.63, "B2GP-PLYP-D3(BJ)": 0.8, "CCSD(T)": 0.82}], "agreement": {"margin": 0.05, "all methods": {"on_each_member's_sign": {"agree": 3, "disagree": 0}, "on_each_pair's_order": {"agree": 2, "disagree": 1}}, "PBE0-D3(BJ) against ωB97M-V": {"on_each_member's_sign": {"agree": 3, "disagree": 0}, "on_each_pair's_order": {"agree": 3, "disagree": 0}, "mean_difference": -0.0133, "mean_absolute_difference_as_percent_of_the_mean_size": 2.8, "mean_absolute_difference_in_changes_between_members_as_percent_of_their_mean_size": 7.5}, "r²SCAN-D4 against ωB97M-V": {"on_each_member's_sign": {"agree": 3, "disagree": 0}, "on_each_pair's_order": {"agree": 2, "disagree": 1}, "mean_difference": -0.0533, "mean_absolute_difference_as_percent_of_the_mean_size": 9.6, "mean_absolute_difference_in_changes_between_members_as_percent_of_their_mean_size": 20.3}, "B2GP-PLYP-D3(BJ) against ωB97M-V": {"on_each_member's_sign": {"agree": 3, "disagree": 0}, "on_each_pair's_order": {"agree": 3, "disagree": 0}, "mean_difference": -0.0933, "mean_absolute_difference_as_percent_of_the_mean_size": 4.3, "mean_absolute_difference_in_changes_between_members_as_percent_of_their_mean_size": 8.0}, "CCSD(T) against ωB97M-V": {"on_each_member's_sign": {"agree": 3, "disagree": 0}, "on_each_pair's_order": {"agree": 3, "disagree": 0}, "mean_difference": -0.107, "mean_absolute_difference_as_percent_of_the_mean_size": 5.0, "mean_absolute_difference_in_changes_between_members_as_percent_of_their_mean_size": 11.3}}}]}